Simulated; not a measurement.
{"material": "amorphous SiO₂/largely crystalline HfO₂ with an oxide layer of 50% W and 50% Yb, at 10.9×10¹⁴ cations/cm²", "family": "thinner and thicker dipole layers between amorphous silica and largely crystalline hafnia", "design": {"dopant": "Yb", "codopant": "W", "share": 50, "cations": 12}, "added_cations_1e14_per_cm2": {"W": 5.44, "Yb": 5.44}, "method": "Learned potentials made this structure. NEP89 quenched the two films, and PET-MAD relaxed them, and then, with every mass set to 25 u, melted the middle of the stack at 5000 K, held it at 3200 K for 4.5 ps, cooled it to 1400 K in 9 ps and then to 100 K, and relaxed it. r²SCAN in VASP at 420 eV (PAW, Γ point, dipole correction) then relaxed it for up to 12 steps, towards 0.12 eV/Å. Atoms tagged 0 stayed where the potentials put them, and those tagged 2 moved as one body. A threshold shift is the vacuum step of a blank, which is the same stack with a layer of HfO₂, less this stack's. The learned potential is poor for open 4f shells, so it melted Lu in place of Yb, and only the DFT relaxation tells the two apart. There Yb is trivalent, with its 4f electrons held in the core, so their levels are left out of the gap. Our DFT code has no PAW file of Eu, Gd or Yb with 4f in the core, so VASP calculated these cells. The undoped ones are our DFT code's. The blank's layer has as many cations as this one. What HSE06 adds to the blank is taken from a blank with eight. No cell was tested for whether bonds still join the silica to the hafnia.", "check_against_measurements": "At this dose the method failed its check. With La, Al and Y, mean shifts from the blank were 0.37 V off, where predicting no shift gives 0.29, though the three came out in the measured order. From the stack with no layer, which wasn't the check's zero, they were 0.20 V off. The measured values were interpolated or scaled from other doses, and the other elements and quantities are unchecked at this one. No measured shift was compared for W. No measured shift was compared for Yb.", "limits": "There is no silicon channel, gate metal or fixed charge, and the layer was put at the interface by hand. The potentials have no explicit long-range electrostatics. PET-MAD's energies favour large dipoles more than r²SCAN's do, so it probably exaggerates differences between layers. The slab's free faces can set its gap. The melt's height is fixed by an assumed volume for each oxide, which the added thickness mostly repeats.", "note": "This is one small glass. Its step scatters from glass to glass by 0.6 to 1.2 V, depending on the layer, so only the mean of many is a prediction. A state's shares are of its weight inside VASP's PAW spheres, and another division would give other shares.", "zero_of_the_shifts": "The blank only adds HfO₂ to HfO₂, which should shift nothing, yet its vacuum step lies 0.41 ± 0.05 V from that of the stack with no layer, for an unknown cause. So the zero of these shifts is unsure by about that much, and those from the blank were mostly more negative than the measured ones. This layer's mean shift is negative from the blank and positive from the stack with no layer, so the calculation doesn't show which way it moves a threshold.", "threshold_shift_of_all_cells_V": {"mean": -0.281, "standard_error": 0.092, "cells": 128, "mean_from_the_stack_with_no_layer": 0.129}, "r2SCAN": {"vacuum_step_hafnia_less_silica_eV": -1.96, "slab_gap_eV": 2.885, "highest_filled_state_shares": {"O": 0.9, "Si": 0.0, "Hf": 0.1, "Yb": 0.0, "W": 0.0}, "lowest_empty_state_shares": {"O": 0.21, "Si": 0.0, "Hf": 0.05, "Yb": 0.03, "W": 0.72}, "threshold_shift_V": 0.863, "largest_force_left_eV_per_angstrom": 0.17, "dopants": {"W": {"effective_coordination_number": 4.66, "oxygen_bond_angstrom": 1.847, "share_of_its_oxygens_on_Si": 0.07, "share_of_its_oxygens_on_Hf": 0.48}, "Yb": {"effective_coordination_number": 5.56, "oxygen_bond_angstrom": 2.209, "share_of_its_oxygens_on_Si": 0.44, "share_of_its_oxygens_on_Hf": 0.2}}, "Si_O_Si_bridges": 42, "oxygens_on_one_Si": 12, "O_O_bonds": 0}, "structure_from_the_learned_potentials": {"cell_angstrom": [10.5, 10.5, 32.0], "elements": "O O Si O Si Si Si O O O O Si O O O O O O O Si O Si O Si O Si Si O O Si O Si O O O O O Si O O Si O Si Si O O Si O O O O Si Si O O O Si O Si O O O O O O O O Si O Si Si O O O O O Hf O O Hf Hf Hf O O Hf O O O O O Hf O O Hf Hf Hf Hf O O O O O Hf O Hf O O O Hf O O O O O O O Hf Hf Hf Hf Hf O Hf Hf O O O O O O Hf O O Hf O O O Hf O O Hf O O O O O O O Yb Yb W Yb O W O O O O W O O O Yb O Yb W O O W O O O O O O Yb W O O O O O O", "tags": "101011100100100101101010100100100100001110111010000001001110011101100010112121111111211222211212121111211221211222221111112121111111211112211111111111111111111111111111111111111111111", "positions_angstrom": [[3.68, 1.476, 10.033], [4.858, 1.587, 7.607], [4.945, 6.812, 9.52], [4.294, 5.002, 6.685], [0.07, 2.791, 11.61], [2.907, 2.072, 11.349], [3.275, 9.115, 15.801], [9.667, 4.363, 6.09], [8.791, 8.791, 8.233], [1.364, 2.177, 10.892], [9.619, 6.216, 7.753], [8.195, 3.984, 6.71], [4.2, 5.664, 10.422], [8.882, 0.385, 5.138], [7.023, 5.058, 6.354], [9.944, 3.722, 10.43], [2.601, 3.229, 5.874], [2.93, 0.918, 12.472], [7.526, 2.77, 10.412], [2.325, 1.642, 5.974], [3.064, 7.712, 14.966], [7.65, 1.052, 5.984], [3.079, 10.265, 14.68], [9.894, 7.629, 8.489], [5.673, 4.854, 12.511], [5.708, 5.776, 6.942], [1.197, 8.036, 6.214], [10.06, 7.267, 10.057], [0.794, 8.129, 7.811], [0.125, 5.529, 6.659], [5.614, 7.919, 10.442], [8.999, 10.402, 8.239], [2.305, 1.253, 7.578], [6.559, 7.1, 16.704], [0.942, 1.291, 5.232], [7.701, 0.554, 7.536], [5.988, 5.991, 8.53], [3.509, 1.893, 8.484], [7.036, 0.575, 11.71], [9.722, 5.329, 15.96], [4.18, 5.016, 11.9], [0.524, 9.231, 5.361], [6.524, 4.352, 13.783], [2.375, 10.067, 13.209], [0.346, 3.476, 12.997], [8.339, 3.732, 8.307], [3.818, 7.616, 13.505], [3.242, 3.494, 8.494], [4.696, 9.592, 7.05], [5.389, 7.23, 6.28], [7.774, 2.646, 5.931], [4.857, 0.524, 6.349], [4.173, 8.086, 6.958], [8.124, 5.485, 10.504], [3.883, 7.493, 8.452], [3.593, 0.827, 5.365], [8.448, 4.006, 9.885], [0.794, 9.741, 13.282], [9.031, 6.674, 11.178], [1.544, 5.079, 7.319], [6.196, 0.616, 5.451], [9.388, 1.618, 11.917], [3.485, 3.528, 11.837], [3.147, 8.764, 12.538], [0.556, 6.672, 5.593], [8.946, 0.466, 9.74], [3.524, 6.13, 12.911], [10.387, 0.167, 5.718], [2.803, 8.039, 6.097], [2.924, 4.26, 7.089], [8.136, 1.338, 10.838], [10.269, 0.291, 7.329], [4.963, 2.63, 23.614], [7.477, 9.547, 22.543], [6.012, 4.383, 25.038], [0.23, 9.836, 18.998], [1.737, 6.129, 26.015], [4.966, 6.149, 23.589], [7.097, 2.261, 22.366], [1.88, 5.995, 22.015], [5.202, 6.338, 21.396], [4.382, 9.576, 21.053], [2.167, 9.474, 16.931], [8.469, 7.754, 24.067], [9.422, 0.88, 25.793], [5.82, 4.421, 21.78], [2.457, 0.906, 18.821], [6.011, 0.882, 25.045], [8.208, 2.63, 26.139], [3.067, 7.881, 25.976], [6.9, 6.135, 24.42], [1.941, 4.768, 17.86], [0.552, 1.05, 22.5], [1.738, 9.626, 26.018], [4.034, 7.899, 24.196], [6.901, 2.632, 24.42], [1.729, 2.67, 22.157], [8.206, 6.125, 26.135], [7.161, 6.44, 22.35], [8.289, 8.164, 20.095], [1.6, 2.998, 20.174], [0.549, 7.539, 22.385], [9.424, 4.381, 25.78], [2.232, 9.585, 20.803], [5.154, 2.419, 21.361], [3.063, 0.878, 25.966], [10.486, 2.623, 25.076], [5.628, 8.099, 20.445], [6.901, 9.632, 24.423], [8.288, 4.362, 23.902], [2.535, 6.167, 24.134], [8.206, 9.626, 26.146], [10.485, 6.128, 25.079], [10.485, 9.626, 25.088], [6.01, 7.882, 25.047], [0.698, 4.376, 26.853], [4.011, 4.384, 24.18], [4.004, 0.909, 24.166], [5.505, 8.021, 18.274], [7.87, 4.274, 21.803], [10.392, 4.148, 20.116], [3.247, 4.284, 22.298], [9.423, 7.881, 25.788], [8.803, 7.778, 21.904], [3.065, 4.382, 25.965], [3.886, 9.152, 19.068], [3.446, 1.28, 22.114], [2.456, 9.624, 24.087], [9.785, 9.586, 21.789], [4.729, 9.056, 16.489], [8.629, 9.623, 18.854], [4.899, 9.671, 23.438], [0.697, 0.881, 26.862], [8.798, 0.899, 21.923], [7.698, 3.373, 13.219], [4.602, 3.219, 19.586], [7.932, 9.706, 13.78], [1.736, 2.628, 26.013], [0.696, 7.875, 26.86], [1.05, 5.809, 20.14], [1.122, 9.552, 22.431], [3.621, 7.715, 22.182], [0.708, 4.422, 22.32], [2.523, 2.607, 24.181], [6.777, 2.357, 17.479], [9.695, 3.334, 18.34], [5.519, 3.42, 14.713], [8.64, 7.753, 15.226], [2.962, 2.871, 18.202], [8.044, 1.324, 13.774], [1.986, 9.731, 18.772], [6.437, 8.999, 11.972], [9.31, 0.568, 17.238], [5.572, 2.243, 16.167], [3.419, 6.034, 20.356], [9.376, 2.874, 21.344], [4.875, 3.941, 17.229], [8.315, 0.583, 20.055], [2.453, 6.226, 18.748], [5.391, 8.125, 13.687], [7.369, 5.429, 14.616], [9.067, 5.536, 20.881], [9.41, 4.615, 13.983], [5.495, 0.606, 20.669], [6.674, 8.969, 15.461], [6.21, 4.206, 18.565], [7.536, 4.893, 17.529], [9.126, 7.333, 17.795], [9.898, 2.204, 16.938], [4.054, 1.562, 16.701], [7.153, 3.442, 19.896], [5.874, 5.836, 19.337], [8.447, 0.947, 24.067], [8.252, 8.01, 11.696], [3.92, 6.729, 17.834], [9.606, 8.452, 13.431], [8.378, 6.428, 16.528], [6.956, 9.39, 17.762], [6.392, 0.89, 15.217], [9.175, 2.56, 15.302], [1.128, 2.163, 16.761], [1.515, 7.701, 18.533], [9.766, 6.302, 12.592]]}, "structure_after_r2SCAN": {"cell_angstrom": [10.5, 10.5, 32.0], "elements": "O O Si O Si Si Si O O O O Si O O O O O O O Si O Si O Si O Si Si O O Si O Si O O O O O Si O O Si O Si Si O O Si O O O O Si Si O O O Si O Si O O O O O O O O Si O Si Si O O O O O Hf O O Hf Hf Hf O O Hf O O O O O Hf O O Hf Hf Hf Hf O O O O O Hf O Hf O O O Hf O O O O O O O Hf Hf Hf Hf Hf O Hf Hf O O O O O O Hf O O Hf O O O Hf O O Hf O O O O O O O Yb Yb W Yb O W O O O O W O O O Yb O Yb W O O W O O O O O O Yb W O O O O O O", "tags": "101011100100100101101010100100100100001110111010000001001110011101100010112121111111211222211212121111211221211222221111112121111111211112211111111111111111111111111111111111111111111", "positions_angstrom": [[3.684, 1.444, 10.024], [4.858, 1.587, 7.607], [4.929, 6.783, 9.524], [4.294, 5.002, 6.685], [0.077, 2.721, 11.608], [2.908, 2.002, 11.352], [3.235, 9.013, 15.823], [9.667, 4.363, 6.09], [8.791, 8.791, 8.233], [1.365, 2.098, 10.891], [9.619, 6.216, 7.753], [8.195, 3.984, 6.71], [4.208, 5.62, 10.427], [8.882, 0.385, 5.138], [7.023, 5.058, 6.354], [9.935, 3.651, 10.436], [2.601, 3.229, 5.874], [2.924, 0.836, 12.474], [7.52, 2.715, 10.412], [2.325, 1.642, 5.974], [3.024, 7.615, 14.975], [7.65, 1.052, 5.984], [3.04, 10.172, 14.707], [9.894, 7.629, 8.489], [5.683, 4.76, 12.509], [5.708, 5.776, 6.942], [1.197, 8.036, 6.214], [10.044, 7.244, 10.06], [0.794, 8.129, 7.811], [0.125, 5.529, 6.659], [5.592, 7.878, 10.473], [8.999, 10.402, 8.239], [2.305, 1.253, 7.578], [6.493, 6.964, 16.695], [0.942, 1.291, 5.232], [7.701, 0.554, 7.536], [5.988, 5.991, 8.53], [3.509, 1.893, 8.484], [7.065, 0.503, 11.73], [9.707, 5.215, 15.976], [4.188, 4.944, 11.893], [0.524, 9.231, 5.361], [6.524, 4.238, 13.778], [2.353, 9.996, 13.223], [0.369, 3.414, 12.992], [8.339, 3.732, 8.307], [3.8, 7.531, 13.525], [3.242, 3.494, 8.494], [4.696, 9.592, 7.05], [5.389, 7.23, 6.28], [7.774, 2.646, 5.931], [4.857, 0.524, 6.349], [4.173, 8.086, 6.958], [8.124, 5.432, 10.511], [3.883, 7.493, 8.452], [3.593, 0.827, 5.365], [8.441, 3.956, 9.889], [0.766, 9.687, 13.304], [9.034, 6.616, 11.182], [1.544, 5.079, 7.319], [6.196, 0.616, 5.451], [9.392, 1.563, 11.934], [3.482, 3.462, 11.836], [3.117, 8.68, 12.567], [0.556, 6.672, 5.593], [8.964, 0.452, 9.742], [3.536, 6.045, 12.926], [10.387, 0.167, 5.718], [2.803, 8.039, 6.097], [2.924, 4.26, 7.089], [8.145, 1.293, 10.852], [10.269, 0.291, 7.329], [4.853, 2.31, 23.611], [7.289, 9.29, 22.527], [5.89, 4.061, 25.003], [0.181, 9.649, 19.036], [1.616, 5.808, 25.98], [4.862, 5.821, 23.567], [6.995, 1.971, 22.35], [1.838, 5.683, 21.978], [5.149, 6.048, 21.368], [4.34, 9.298, 21.087], [2.113, 9.294, 16.962], [8.355, 7.446, 24.032], [9.301, 0.559, 25.758], [5.756, 4.116, 21.773], [2.493, 0.669, 18.931], [5.889, 0.561, 25.01], [8.087, 2.309, 26.104], [2.945, 7.559, 25.941], [6.778, 5.813, 24.385], [1.955, 4.516, 17.805], [0.456, 0.723, 22.458], [1.616, 9.305, 25.983], [3.922, 7.566, 24.174], [6.779, 2.31, 24.385], [1.638, 2.339, 22.14], [8.085, 5.803, 26.1], [7.067, 6.135, 22.334], [8.265, 7.892, 20.114], [1.512, 2.721, 20.166], [0.504, 7.208, 22.34], [9.302, 4.059, 25.745], [2.176, 9.281, 20.844], [5.035, 2.151, 21.374], [2.941, 0.557, 25.931], [10.364, 2.301, 25.041], [5.553, 7.82, 20.444], [6.779, 9.311, 24.388], [8.164, 4.048, 23.898], [2.434, 5.832, 24.108], [8.084, 9.305, 26.11], [10.363, 5.806, 25.044], [10.363, 9.305, 25.053], [5.888, 7.561, 25.012], [0.576, 4.054, 26.817], [3.905, 4.065, 24.158], [3.892, 0.595, 24.151], [5.452, 7.872, 18.272], [7.79, 3.964, 21.797], [10.327, 3.864, 20.16], [3.188, 3.918, 22.269], [9.301, 7.559, 25.753], [8.762, 7.379, 21.88], [2.943, 4.061, 25.929], [3.863, 8.949, 19.09], [3.343, 0.994, 22.108], [2.33, 9.294, 24.07], [9.639, 9.236, 21.944], [4.692, 8.926, 16.51], [8.609, 9.332, 18.848], [4.752, 9.349, 23.43], [0.575, 0.559, 26.827], [8.694, 0.574, 21.931], [7.717, 3.27, 13.237], [4.617, 2.933, 19.564], [7.918, 9.612, 13.798], [1.614, 2.306, 25.978], [0.574, 7.553, 26.825], [1.002, 5.505, 20.109], [1.006, 9.232, 22.433], [3.548, 7.37, 22.162], [0.67, 4.115, 22.301], [2.407, 2.285, 24.163], [6.767, 2.18, 17.449], [9.636, 3.108, 18.362], [5.516, 3.301, 14.699], [8.578, 7.632, 15.214], [2.918, 2.602, 18.198], [8.055, 1.214, 13.783], [1.95, 9.501, 18.824], [6.43, 8.936, 11.999], [9.228, 0.331, 17.235], [5.52, 2.1, 16.146], [3.378, 5.684, 20.348], [9.305, 2.586, 21.383], [4.827, 3.74, 17.218], [8.29, 0.273, 20.074], [2.434, 5.967, 18.739], [5.37, 8.043, 13.717], [7.373, 5.309, 14.63], [9.05, 5.272, 20.998], [9.432, 4.514, 13.997], [5.411, 0.344, 20.708], [6.645, 8.853, 15.48], [6.198, 3.96, 18.558], [7.488, 4.743, 17.516], [9.048, 7.241, 17.767], [9.861, 1.969, 16.965], [4.013, 1.355, 16.679], [7.199, 3.233, 19.879], [5.829, 5.555, 19.384], [8.321, 0.646, 24.054], [8.233, 7.929, 11.728], [3.906, 6.517, 17.856], [9.587, 8.355, 13.462], [8.306, 6.277, 16.505], [6.909, 9.206, 17.8], [6.372, 0.758, 15.189], [9.222, 2.396, 15.298], [1.11, 1.878, 16.86], [1.515, 7.489, 18.608], [9.763, 6.216, 12.597]]}, "run_times": ["melt and quench of 2 cells with the learned potential PET-MAD, 64 runs (183 atoms): 2,363 to 5,221 s each on 4 vCPUs (AMD EPYC, Intel Xeon).", "r²SCAN relaxation in VASP, 128 runs (183 atoms): 1,918 to 6,652 s each on 16 vCPUs (AMD EPYC, Intel Xeon).", "HSE06 single point in VASP, 4 runs (183 atoms): 1,917 to 3,871 s each on 16 vCPUs (AMD EPYC)."]}